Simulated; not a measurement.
{"formula": "CrFeGe2", "space_group": "P2_1", "property": "magnetocrystalline anisotropy and orbital moments", "method": {"name": "r²SCAN with spin–orbit coupling, in the projected form, by second variation, summed by tetrahedra, without the spins' canting", "program": "dft", "known_error": "On 20 ferromagnetic metals in our tests, given their measured structures and orders, it had the measured easy direction for 16 and the anisotropy constant within a factor of two for 10, but another order can reverse its sign. r²SCAN has no unique form for spins that can tilt. On 60 random magnets with small cells, in the DFT code but with smearing, older PAW data and coarser k-meshes, the spin–orbit part in its multicollinear form, which we trust less, differed from the projected form's by a median of 21%, and had the other sign for 6."}, "notes": ["The anisotropy is for 0 K, and includes the dipolar energy. We haven't tested the orbital moments against measurements.", "An element's sites are numbered as they come in the structure.", "The remaining notes are on the crystal's structure and ground state.", "r²SCAN puts the magnetic metals Cr, Fe and Co too low in energy beside many of their compounds, so one that has been made can seem unstable, most of all where that element is among its competing phases.", "r²SCAN can give a metal moments that are too large, or that the real one lacks, and can choose the wrong order."], "caution": "Some of these results are doubtful; see the notes after them.", "values": {"anisotropy_constant_MJ_per_m3": 0.034, "anisotropy_energy_meV_per_magnetic_atom": 0.0058, "easy_axis": "b", "hard_axis": "[−0.68 0 1]", "direction_is_clear_of_the_k_point_error": false, "spin_magnetisation_T": 0.87, "orbital_moments_μB": {"spins along b": {"Cr": 0.003, "Fe": 0.063}, "spins along [1 0 0.69]": {"Cr": 0.003, "Fe": 0.067}}}, "structure": {"cell": {"a": 4.727, "b": 4.8, "c": 4.746, "beta": 91.26}, "sites": [["Cr", "2a", 0.1485, 0, 0.1198], ["Fe", "2a", 0.3662, 0.7252, 0.618], ["Ge", "2a", 0.1573, 0.2038, 0.5969], ["Ge", "2a", 0.3399, 0.5184, 0.0953]], "relaxed_in": "r²SCAN", "starting_structure": "a calculated one from the Materials Project"}, "ground_state": {"method": "r²SCAN", "program": "dft", "energy_above_hull_meV_per_atom": 93, "magnetic_order": "ferromagnetic"}, "notes_on_the_results": {"notes": ["Spin–orbit coupling is added to the collinear state by second variation. In r²SCAN the spin moments within atomic spheres are Cr 2.01, Fe 2.33, Ge1 −0.12, Ge2 −0.11 μB. The magnetic atoms are taken to be those of Cr and Fe.", "The easiest direction comes out as b. Spins along [1 0 0.69] cost 0.0058 meV per magnetic atom more, and along [−0.68 0 1], the hardest, 0.0212. The barrier between the first two is K = 0.0345 MJ/m³, to within about 0.0271 from the k-points and how they are summed. K is too near its error, so which direction is easier isn't settled.", "In meV per magnetic atom, the energy along [1 0 0.69] less that along b is made of +0.0085 from spin–orbit coupling in second variation with smearing, −0.0006 from removing the smearing and −0.0021 from the dipolar fields between the atoms (without a sample's shape). Half the change in each element's spin–orbit energy is Cr +0.0133, Fe +0.0034, Ge −0.0084. That splits what two elements cause together equally between them, and would add up to the first part if second order were exact.", "Orbital moments are means over a site's atoms, projected on orthogonalised (Löwdin) atomic orbitals, in second variation, and positive where parallel to the atom's spin.", "The anisotropy field 2|K|/M would be 0.100 T and the hardness 0.24, but no field, magnetic hardness or energy product is given as a value, since K's sign isn't settled.", "The dipolar part is summed over the spin density of the run without spin–orbit coupling. It leaves out each atom's field on itself, taking an atom to be all the points that lie nearest to it. With touching spheres as the atoms, it would be −0.0020 meV per magnetic atom, in place of −0.0021.", "In its projected form, r²SCAN sees the spin density only along the direction that is being tested, so a tilt of the spins away from that direction has no exchange field. Symmetry lets the spins cant when they lie along some of these directions. The projected form leaves out the energy of that canting, which can exceed the whole anisotropy, and reverse its sign.", "The finest k-mesh has 10,368 points. The directions' energies are summed on it by tetrahedra, which have no smearing but converge more slowly with the k-mesh. The density, the spin and orbital moments and the elements' shares have a Gaussian smearing of 0.1 eV. The PAW data and the cutoff, of 561 eV, are the defaults of the DFT code."]}, "run_times": {"this_property": ["r²SCAN single point (8 atoms, 384 k-points, spin-polarised): 57 s on 8 vCPUs (Intel Xeon).", "NumPy and SciPy, dipolar sum over the spin density: 4 s on 8 vCPUs (Intel Xeon).", "r²SCAN single point with force-theorem magnetic anisotropy, continued from the converged state, 2 runs (8 atoms, 384 k-points, spin-polarised): 10 min (3,072-point k-mesh for the non-self-consistent bands) and 26 min (10,368-point k-mesh for the non-self-consistent bands) on 8 vCPUs (Intel Xeon).", "Together these used 5.0 vCPU-hours."]}}